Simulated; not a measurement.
{"formula": "Cs4LiNp3O12", "space_group": "Immm", "property": "effective masses", "method": {"name": "r²SCAN without spin–orbit coupling or phonons, as the bare bands' conductivity masses, averaged over each edge's carriers at 300 K", "program": "The DFT code and BoltzTraP2 26.3.1"}, "notes": ["A carrier's mass is the harmonic mean over directions.", "The distance to the next band is the least at one k-point, among the states within 0.1 eV of the edge.", "A density-of-states mass is that of one band with both spins which would hold as many carriers.", "The moments are held in their order, which a real crystal may have lost at 300 K. Another order, even of nearly the same energy, can halve or double a heavy mass.", "Values are capped at 50 mₑ. A heavier mass is only rough, and the interpolation's noise can make it far too light.", "In reality an actinide's 5f bands are much changed by spin–orbit coupling and by correlation, which are left out, so the figures for any edge that is made of them are only a rough guide.", "Coordinates of k are in the reciprocal axes of the conventional cell.", "The remaining notes are on the crystal's structure and ground state.", "A partly filled 5f shell has several states in r²SCAN, and a calculation can end in one that is up to 0.1 eV per atom above the lowest, with another gap and another ranking of the magnetic orders. An order of the 5f electrons can distort a crystal far more here than it really does: in our tests it strained a cubic one by 3.5%.", "The ground state's moments on neptunium are the spins alone, without the orbital moments that spin–orbit coupling brings. The real moments on neptunium, and their order, may be quite different, or they may vanish.", "r²SCAN puts the filled 5f levels of neptunium too high and the empty ones too low, so the real gap may be much wider than r²SCAN's, as it was by 1.5 to 2 eV in our tests of three dioxides.", "The ground state's two gaps alone don't show whether spin–orbit coupling has inverted the bands.", "With spin–orbit coupling a gap in r²SCAN is usually too narrow, unless the bands are inverted, so it needn't be nearer the real one than the gap without.", "r²SCAN can choose the wrong magnetic order, or give one to a crystal that really has none."], "caution": "Some of these results are doubtful; see the notes after them.", "values": {"electron_mass_mₑ": "over 50", "electron_masses_by_direction_mₑ": {"along c": "over 50", "along b": "over 50", "along a": "over 50"}, "electron_density_of_states_mass_mₑ": 16, "effective_density_of_conduction_states_at_300_K_per_cm3": 1.7e+21, "conduction_bottom_at": "zone-boundary point k = (0, 0, 1)", "distance_to_the_next_conduction_band_of_its_spin_eV": 0.53, "distance_to_the_conduction_bottom_of_the_other_spin_eV": 0.01, "hole_mass_mₑ": "over 50", "hole_masses_by_direction_mₑ": {"along c": "over 50", "along b": "over 50", "along a": "over 50"}, "hole_density_of_states_mass_mₑ": 14, "effective_density_of_valence_states_at_300_K_per_cm3": 1.3e+21, "valence_top_at": "Γ", "distance_to_the_next_valence_band_of_its_spin_eV": 0.66, "distance_to_the_valence_top_of_the_other_spin_eV": 0.05}, "structure": {"cell": {"a": 8.774, "b": 8.827, "c": 8.924}, "sites": [["Cs", "8k", 0.25, 0.25, 0.25], ["Li", "2a", 0, 0, 0], ["Np", "2b", 0, 0.5, 0.5], ["Np", "2c", 0.5, 0.5, 0], ["Np", "2d", 0.5, 0, 0.5], ["O", "4e", 0.2859, 0, 0], ["O", "4f", 0.2572, 0.5, 0], ["O", "4g", 0, 0.2881, 0], ["O", "4h", 0, 0.266, 0.5], ["O", "4i", 0, 0, 0.2907], ["O", "4j", 0.5, 0, 0.2748]], "relaxed_in": "r²SCAN", "starting_structure": "a calculated one from the Alexandria database"}, "ground_state": {"method": "r²SCAN", "program": "dft", "energy_above_hull_meV_per_atom": 50, "magnetic_order": "ferrimagnetic"}, "notes_on_the_results": {"notes": ["Electrons, whose edge lies at the zone-boundary point k = (0, 0, 1): 89 mₑ along c, 90 along b and 92 along a, with a harmonic mean of 90. Their density-of-states mass, that of one band with both spins which would hold as many carriers as all their valleys do, is 16.4 mₑ. At the edge's own wavevector, the next band of its spin lies 0.61 eV higher. Among the states within 0.1 eV of the edge, that vertical distance falls to about 0.53 eV. The other spin's edge lies about 0.01 eV higher.", "Holes, whose edge lies at Γ: 110 mₑ along c, 120 along b and 120 along a, with a harmonic mean of 110. Their density-of-states mass, that of one band with both spins which would hold as many carriers as all their valleys do, is 14.2 mₑ. At the edge's own wavevector, the next band of its spin lies 0.71 eV lower. Among the states within 0.1 eV of the edge, that vertical distance falls to about 0.66 eV. The other spin's edge lies about 0.05 eV lower.", "The gap of these bands, 0.43 eV, is well under HSE06's, 2.79, so their edges may be other states than the real ones, or have other shapes.", "The remaining notes are on the crystal's structure and ground state.", "The crystal's relaxation began in space group Im-3m with 20 atoms in the primitive cell, and didn't keep that symmetry.", "Its opposed Np moments are equal, as in an antiferromagnet, and it counts as ferrimagnetic only because no symmetry relates their sites."], "on_the_method": {"known_error": "We have no test on magnets or on bands as narrow as its electrons' and holes', whose masses depend strongly on the functional, and whose real carriers often hop as small polarons."}}, "run_times": {"this_property": ["r²SCAN single point with band energies, 4 runs (20 atoms, 108 k-points, spin-polarised): from 49 s (bands at 38 k-points) to 1.9 min (bands at 320 k-points) on 16 vCPUs (Intel Xeon), summing to 5.5 min.", "BoltzTraP2, band interpolation and Boltzmann transport (20 atoms, 4 bands, 38 irreducible k-points): 4 s on 4 vCPUs (AMD EPYC).", "Together these used 89 vCPU-minutes."]}}